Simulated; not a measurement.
{"title": "the first reaction of H₂O₂ near the C–C dimer bond of (*C)₂(*CH)CH, on diamond(100)-(2×1), with one H on each dimer atom", "sort": "an etchant's first reaction at a bond", "process": "chemical etching, by neutral molecules or atoms in a vacuum, with no ions, light or solvent", "equation": "the surface + H₂O₂(g) → H₂O (near the surface, with no covalent bond to it) + O (on a further C118 and a further H150), with the surface's C118–H150 parted", "notation": "A star marks an atom that is bound to the rest of the solid, a dot a dangling bond, and (g) one molecule or atom in the gas.", "surface": "diamond(100)-(2×1), with one H on each dimer atom.", "molecules": ["H₂O₂, hydrogen peroxide"], "method": {"slab": "The slab was cut from the bulk crystal, with 8 atomic layers and a back of H-ended dimers. The lowest 3 layers and their H are held. For this record DFT relaxed all but the 64 held atoms of the slab's 160 (C₁₂₈H₃₂), in a periodic cell of 10.06 by 10.06 Å at 90° (1.01 nm²) that is 25 Å high.", "dft": "Plane-wave PAW DFT, with a cutoff of 540 eV (around which the plane waves fade out), a 2×2 mesh of k-points shifted from Γ by 0.5 and 0.5 of a step, Gaussian smearing of 0.01 eV and a dipole correction. Each gas is one molecule in a box, at the same cutoff. Structures were converged on r²SCAN+rVV10's own forces, to 0.03 eV/Å unless a doubt says otherwise, by our optimiser, in which a learned potential only chooses the next point. Each energy is then a single point with a search for lower electronic states, magnetic ones included. The values in HSE06-D3(BJ), rev-vdW-DF2, RPBE and ωB97M-V are such single points on r²SCAN+rVV10's structures, and not those methods' own minima or saddles. RPBE has no dispersion term, so can put a state that dispersion binds, as it does a large adsorbed molecule, far too high.", "search": "Paths were searched with the potential PET-MAD (PET-MAD-S 1.6, learned from r²SCAN without spin), with D3(BJ) added. From 3 choices of reacting atoms it relaxed 112 poses with the bonds half made, tried to climb from 19 of them to saddles, and drove the bonds from 10 other starts, and found 6 paths, repeats included. The choices were of these sorts: end on; side on. 2 of the lowest paths were then tried in DFT. The record gives one that runs downhill from the gas if there is one, and otherwise the lowest, preferring those without side reactions. Each saddle has a negative curvature in DFT, and was followed down on both sides. A lower path, or another reaction altogether, may exist. Any barrier between the gas and the path's start wasn't searched for in DFT. Beside those counts, a second search from 40 new starts, with another learned potential, offered DFT no further path. Paths that begin after some other reaction were refused.", "clusters": "A value “on a cluster” is the slab's in ωB97M-V, plus the named method's less ωB97M-V's on C9H22O2, which is cut from each structure around the reacting atoms, with H on its 16 cut bonds. A gas is its own cluster. Those runs are the DFT code's, all-electron and scalar-relativistic, with the functionals in x2c-TZVPPall with added diffuse functions, and with no counterpoise correction. CCSD(T) is on restricted Hartree–Fock orbitals, with a frozen core and frozen natural orbitals, in x2c-TZVPPall, and MP2 adds the step to x2c-QZVPPall with diffuse functions, without extrapolating. Whatever the cluster leaves out, such as most of a molecule's binding by dispersion, stays the hybrid's. As a test of the cut, the change from r²SCAN+rVV10 to ωB97M-V in the reaction energy differs by 0.01 eV between cluster and slab, or 0% of that value.", "zero_point_terms": "They are harmonic, from the vibrations of 12 atoms at and around the reacting bonds, with all the others held.", "warnings": "The optimiser's points go through the program's interface for dynamics, which can warn of a trajectory's energy whenever the search jumps to an unrelated structure. A real change of electronic state at a given structure shows against its single point, and is then listed as a doubt."}, "known_errors": ["Where 17 saddles from the same search were set against experiments, mostly for small molecules on silicon and metals, r²SCAN+rVV10's energy from the gas was off by 0.38 eV on average (70% of their mean size), and too low in 16. Against seven measured activation energies of eliminations from silanes, halodisilanes and germanes in the gas, r²SCAN+rVV10 with zero-point terms was off by 0.18 eV on average (8%), and missed our mark on the changes between like reactions (0.28 eV off, or about 100% of their mean size). On those molecules ωB97M-V (7%) and CCSD(T) (5%) met our marks. The highest step of one atom's removal didn't predict the measured activation energies of eight whole etches of Si and SiO₂, and missed our mark. Three of those, all by halogens or their atoms, had a stage for which no path to a stable product was found, and the other five were off by 0.8 eV on average (about 80%).", "In a random 44 steps with a whole barrier, a harder search from another seed moved that by a mean 0.04 eV (3%), and lowered no highest saddle by over 0.05 eV, but in two it found only a barrier 0.3 or 0.5 eV (5 or 48%) higher. Of eight with a partial or stray path, it lowered one by 1.05 eV (75% of those barriers' mean). Of 11 with no barrier, it gave a saddle in one. ", "Energies are electronic ones, extrapolated to no smearing, with no zero-point, thermal or entropy terms and no spin–orbit coupling. They hold for this slab and coverage, and the slab's size wasn't varied for this case.", "Only this bond was searched, so the etchant may react more easily at another. "], "doubts": ["Some of these results are doubtful; see the notes after them."], "reacting_bonds": {"mechanism_searched": "A search for the cleavage of just this bond found no path from the whole etchant and surface. So this one asked only for one O–O bond's parting beside it, and the equation tells what followed.", "how_the_search_began": "end on", "bonds_to_break": ["O161–O162"], "pairs_that_the_search_drew_together": ["C113–O161"]}, "outcome": "One saddle was found on the path.", "values": [{"quantity": "barrier", "definition": "The energy of the saddle less that of the path's start.", "eV": {"r²SCAN+rVV10": 1.29, "CCSD(T) on a cluster": null, "HSE06-D3(BJ)": 1.65, "rev-vdW-DF2": 1.22, "RPBE": 1.23, "ωB97M-V": 2.01}, "agreement": "The slab's 4 methods with dispersion span 0.79 eV, or 61% of r²SCAN+rVV10's value.", "zero_point_term_to_add_eV": {"r²SCAN+rVV10": -0.26}}, {"quantity": "saddle's energy from the gas", "definition": "The energy of the saddle less that of the reactants apart. It's negative where the saddle lies below the gas's level.", "eV": {"r²SCAN+rVV10": 1.09, "CCSD(T) on a cluster": null, "HSE06-D3(BJ)": 1.49, "rev-vdW-DF2": 1.07, "RPBE": 1.32, "ωB97M-V": 1.82}, "agreement": "The slab's 4 methods with dispersion agree on the sign, and span 0.75 eV, or 69% of r²SCAN+rVV10's value. RPBE, without dispersion, has the same sign as r²SCAN+rVV10.", "zero_point_term_to_add_eV": {"r²SCAN+rVV10": -0.23}}, {"quantity": "reverse barrier", "definition": "The energy of the saddle less that of the path's end.", "eV": {"r²SCAN+rVV10": 4.26, "CCSD(T) on a cluster": null, "HSE06-D3(BJ)": 4.62, "rev-vdW-DF2": 4.04, "RPBE": 3.8, "ωB97M-V": 5.02}, "agreement": "The slab's 4 methods with dispersion span 0.98 eV, or 23% of r²SCAN+rVV10's value.", "zero_point_term_to_add_eV": {"r²SCAN+rVV10": -0.27}}, {"quantity": "largest rise", "definition": "Each method's own largest rise from one state to a later one, between the reactants and the products, among the states that it calculated. In r²SCAN+rVV10 it's from the path's start to the saddle.", "eV": {"r²SCAN+rVV10": 1.29, "CCSD(T) on a cluster": null, "HSE06-D3(BJ)": 1.65, "rev-vdW-DF2": 1.22, "RPBE": 1.32, "ωB97M-V": 2.01}, "agreement": "The slab's 4 methods with dispersion span 0.79 eV, or 61% of r²SCAN+rVV10's value.", "zero_point_term_to_add_eV": {"r²SCAN+rVV10": -0.26}}, {"quantity": "adsorption energy", "definition": "The energy of the path's start less that of the reactants apart. It's negative where the gas binds, before it reacts. Only places near the reacting sites were searched.", "eV": {"r²SCAN+rVV10": -0.2, "CCSD(T) on a cluster": -0.2, "HSE06-D3(BJ)": -0.16, "rev-vdW-DF2": -0.15, "RPBE": 0.1, "ωB97M-V": -0.19}, "agreement": "The slab's 4 methods with dispersion agree on the sign, and span 0.05 eV, or 25% of r²SCAN+rVV10's value. RPBE, without dispersion, has the opposite sign to r²SCAN+rVV10.", "zero_point_term_to_add_eV": {"r²SCAN+rVV10": 0.03}}, {"quantity": "reaction energy", "definition": "The energy of the path's end less that of the reactants apart. It's negative where the step releases energy. The product is the minimum in which this path ends, and may not be the lowest.", "eV": {"r²SCAN+rVV10": -3.16, "CCSD(T) on a cluster": -3.23, "HSE06-D3(BJ)": -3.13, "rev-vdW-DF2": -2.97, "RPBE": -2.48, "ωB97M-V": -3.21}, "agreement": "The slab's 4 methods with dispersion agree on the sign, and span 0.24 eV, or 8% of r²SCAN+rVV10's value. RPBE, without dispersion, has the same sign as r²SCAN+rVV10.", "zero_point_term_to_add_eV": {"r²SCAN+rVV10": 0.03}}], "rate_constants": {"about": "log₁₀ of rates in s⁻¹ over one saddle at one site, by harmonic transition-state theory. Each takes its method's energies, and r²SCAN+rVV10's quantum vibrations of the atoms that the zero-point terms cover, with those under 50 cm⁻¹ raised to that. The spread is that of the methods with dispersion. It isn't the whole error, since tunnelling, other paths, anharmonic motion and the other atoms' entropy are left out. None is given where a barrier is too low for the theory, or from a molecule that the method binds by under 3kT. They haven't been checked against measurements, and aren't rates of growth or etching.", "tables": [{"of": "From the gas over the saddle. It's for a free site and an ideal gas at 1 Torr, and holds while adsorbed molecules mostly desorb again. None is given where they would mostly fill the site.", "rates": [{"celsius": 25, "log10_per_second": {"r²SCAN+rVV10": -12.0, "HSE06-D3(BJ)": -18.6, "rev-vdW-DF2": -11.5, "RPBE": -15.8, "ωB97M-V": -24.2}, "spread_in_decades": 12.7}, {"celsius": 250, "log10_per_second": {"r²SCAN+rVV10": -5.1, "HSE06-D3(BJ)": -8.9, "rev-vdW-DF2": -4.9, "RPBE": -7.3, "ωB97M-V": -12.1}, "spread_in_decades": 7.2}, {"celsius": 600, "log10_per_second": {"r²SCAN+rVV10": -1.1, "HSE06-D3(BJ)": -3.4, "rev-vdW-DF2": -1.0, "RPBE": -2.5, "ωB97M-V": -5.3}, "spread_in_decades": 4.3}]}, {"of": "From the path's start over the saddle. The molecule can desorb instead, so this doesn't rank gases by how readily they react.", "rates": [{"celsius": 25, "log10_per_second": {"r²SCAN+rVV10": -5.2, "HSE06-D3(BJ)": -11.2, "rev-vdW-DF2": -4.0, "RPBE": null, "ωB97M-V": -17.4}, "spread_in_decades": 13.4}, {"celsius": 250, "log10_per_second": {"r²SCAN+rVV10": 2.6, "HSE06-D3(BJ)": null, "rev-vdW-DF2": null, "RPBE": null, "ωB97M-V": -4.3}}]}, {"of": "Backwards from the path's end over the saddle.", "rates": [{"celsius": 25, "log10_per_second": {"r²SCAN+rVV10": -54.3, "HSE06-D3(BJ)": -60.4, "rev-vdW-DF2": -50.6, "RPBE": -46.7, "ωB97M-V": -67.3}, "spread_in_decades": 16.7}, {"celsius": 250, "log10_per_second": {"r²SCAN+rVV10": -25.0, "HSE06-D3(BJ)": -28.5, "rev-vdW-DF2": -22.9, "RPBE": -20.7, "ωB97M-V": -32.4}, "spread_in_decades": 9.5}, {"celsius": 600, "log10_per_second": {"r²SCAN+rVV10": -9.3, "HSE06-D3(BJ)": -11.4, "rev-vdW-DF2": -8.1, "RPBE": -6.7, "ωB97M-V": -13.8}, "spread_in_decades": 5.7}]}]}, "notes": ["Where two minima follow each other on the path, the saddle between them wasn't located. They can differ in conformation or in bonding.", "CCSD(T) on a cluster gave no energy for the saddle. A closed shell or a doublet on the cluster can't stand for the slab's spin.", "In rev-vdW-DF2 the atoms' moments differ much from r²SCAN+rVV10's in the saddle."], "states": {"about": "All of these are r²SCAN+rVV10's, unless a key names another method. An atom's number is its place in the cell, and a bonded neighbour is any atom within about 1.3 times the sum of the covalent radii, which at a saddle can be a mere contact. Energies count from the surface before the step, with any arriving gas far away. An imaginary wavenumber is from DFT's curvature along a direction that the optimiser's model gave, so its size is a lower limit. Stiff vibrations are the harmonic ones above 1300 cm⁻¹, of the atoms around the reacting bonds alone. Atoms' moments are Hirshfeld's. A slab's gap and edges are those of the whole thin slab at its k-points, surface states and underside included, so they aren't the material's own. Those points omit Γ, so they can overstate even the slab's gap, and serve only to compare states. Where a molecule has no bound empty level, its LUMO is a state of its box. The dipole is the whole cell's, and is positive where its positive end is on top.", "in_order": [{"state": "the surface before the step", "is": "a minimum", "stiff_vibrations_per_cm": [3019, 3025, 3032], "bonded_neighbours_Å": {"C113": "H145 1.09, C98 1.54, C102 1.54, C116 1.62"}, "bader_charges_e": {"C113": 0.01}, "gap_eV": {"r²SCAN+rVV10": 4.38, "HSE06-D3(BJ)": 4.72}, "band_edges_from_the_vacuum_eV": {"r²SCAN+rVV10": {"highest_filled": -4.65, "lowest_empty": -0.27}, "HSE06-D3(BJ)": {"highest_filled": -5.1, "lowest_empty": -0.39}}, "dipole_e_Å": 0.0}, {"state": "the arriving gas", "is": "a molecule of H₂O₂", "lengths_Å": {"O161–O162": 1.45}, "stiff_vibrations_per_cm": [1335, 1441, 3755, 3759], "bonded_neighbours_Å": {"O161": "H163 0.97, O162 1.45", "O162": "H164 0.97, O161 1.45"}, "bader_charges_e": {"O161": -0.57, "O162": -0.57}, "homo_lumo_gap_eV": {"r²SCAN+rVV10": 5.96, "HSE06-D3(BJ)": 7.36}}, {"state": "the path's start", "is": "a minimum", "energy_eV": -0.2, "lengths_Å": {"O161–O162": 1.45, "C113–O161": 3.66}, "stiff_vibrations_per_cm": [1347, 1439, 3018, 3031, 3033, 3671, 3747], "bonded_neighbours_Å": {"C113": "H145 1.10, C102 1.54, C98 1.54, C116 1.62", "O161": "H163 0.97, O162 1.45", "O162": "H164 0.97, O161 1.45"}, "bader_charges_e": {"C113": 0.01, "O161": -0.58, "O162": -0.58, "sum over the atoms from the gas": -0.02}, "gap_eV": {"r²SCAN+rVV10": 3.66, "HSE06-D3(BJ)": 4.48}, "dipole_e_Å": -0.04}, {"state": "intermediate 1", "is": "a minimum", "energy_eV": -0.15, "lengths_Å": {"O161–O162": 1.45, "C113–O161": 3.81}}, {"state": "the saddle", "is": "a saddle", "energy_eV": 1.09, "lengths_Å": {"O161–O162": 2.04, "C113–O161": 3.99}, "imaginary_wavenumber_per_cm": 676, "stiff_vibrations_per_cm": [1412, 3030, 3047, 3782, 3786], "bonded_neighbours_Å": {"C113": "H145 1.09, C102 1.54, C98 1.54, C116 1.62", "O161": "H163 0.97, H150 1.17", "O162": "H164 0.97"}, "bader_charges_e": {"C113": 0.01, "O161": -0.91, "O162": -0.72, "sum over the atoms from the gas": -0.51}, "moments_muB": {"cell": 0.0, "O162": 0.62, "C118": -0.26, "O161": -0.12}, "gap_eV": {"r²SCAN+rVV10": 1.38, "HSE06-D3(BJ)": 2.28}, "dipole_e_Å": -0.58, "other_bonds_since_the_reactants": "H150–O161 formed, and C118–H150 parted"}, {"state": "the path's end", "is": "a minimum", "energy_eV": -3.16, "lengths_Å": {"O161–O162": 2.81, "C113–O161": 4.11}, "stiff_vibrations_per_cm": [1309, 1326, 1650, 3029, 3052, 3614, 3734, 3872], "bonded_neighbours_Å": {"C113": "H145 1.09, C102 1.54, C98 1.54, C116 1.62", "O161": "H150 0.97, C118 1.43", "O162": "H164 0.96, H163 0.97"}, "bader_charges_e": {"C113": 0.01, "O161": -1.15, "O162": -1.19, "sum over the atoms from the gas": -1.17}, "gap_eV": {"r²SCAN+rVV10": 4.37, "HSE06-D3(BJ)": 4.71}, "dipole_e_Å": -0.09, "other_bonds_since_the_reactants": "C118–O161, H150–O161 and O162–H163 formed, and C118–H150 and O161–H163 parted"}]}, "structures": {"about": "Positions in Å of the reacting groups and the atoms that hold them, with the vacuum along +z. The minima and saddles are r²SCAN+rVV10's. The slab is periodic in its plane, so two bonded atoms may be printed a cell apart.", "the path's start": "C98 6.29 8.74 12.31; C102 8.81 8.74 12.31; C113 7.55 8.37 13.12; C116 7.55 6.75 13.10; C118 10.06 11.78 13.10; H145 7.57 8.79 14.13; H150 10.06 11.34 14.11; O161 7.96 10.12 16.31; O162 6.51 10.14 16.25; H163 8.10 9.45 16.99; H164 6.37 9.72 15.39", "the saddle": "C98 6.29 8.74 12.32; C102 8.80 8.73 12.31; C113 7.55 8.38 13.12; C116 7.55 6.75 13.10; C118 10.06 11.81 13.03; H145 7.56 8.80 14.13; H150 10.03 11.23 14.23; O161 9.93 10.74 15.29; O162 9.57 9.71 17.01; H163 9.80 11.49 15.88; H164 10.40 9.24 16.85", "the path's end": "C98 6.29 8.74 12.31; C102 8.80 8.73 12.32; C113 7.55 8.37 13.13; C116 7.55 6.75 13.10; C118 10.06 11.80 13.11; H145 7.55 8.79 14.14; H150 10.37 10.40 14.41; O161 10.09 11.32 14.45; O162 8.20 10.27 16.25; H163 8.78 10.84 15.72; H164 8.37 10.52 17.16"}, "notes_on_the_results": {"doubts": ["By the path's end, C118–H150 and O161–H163 parted too. The search didn't ask for that, and the energies include it."]}, "run_times": ["search for the step's paths with the learned potential PET-MAD and D3(BJ), 2 runs (164 atoms): 5,784 to 11,839 s each on 16 vCPUs (AMD EPYC).", "starts for a second search with the learned potential PET-MAD and D3(BJ), 2 runs (164 atoms): 455 to 568 s each on 8 vCPUs (AMD EPYC).", "searches for saddles and their ends with a learned potential, and not DFT, 2 runs (164 atoms): 273 to 382 s each on one shared H100.", "search for the lowest product with the learned potential PET-MAD and D3(BJ) (164 atoms): 680 s on 16 vCPUs (AMD EPYC).", "r²SCAN+rVV10 relaxation, with the learned potential PET-MAD choosing the steps, 8 runs (160 to 164 atoms): 58 to 203 s each on 16 vCPUs (AMD EPYC, AMD EPYC 9755, Intel Xeon, Intel Xeon 6975P-C).", "r²SCAN+rVV10 single point, with a search for lower electronic states, 15 runs (160 to 164 atoms): 82 to 386 s each on 16 vCPUs (AMD EPYC, AMD EPYC 9755, Intel Xeon, Intel Xeon 6975P-C).", "r²SCAN+rVV10 relaxation of a molecule in the DFT code, with the learned potential PET-MAD choosing the steps (4 atoms): 34 s on 8 vCPUs (Intel Xeon).", "r²SCAN+rVV10 single point of a molecule in the DFT code, with a search for lower electronic states (4 atoms): 22 s on 8 vCPUs (AMD EPYC).", "rev-vdW-DF2 single point of a molecule in the DFT code, with a search for lower electronic states (4 atoms): 14 s on 8 vCPUs (AMD EPYC).", "RPBE single point of a molecule in the DFT code, with a search for lower electronic states (4 atoms): 11 s on 8 vCPUs (AMD EPYC).", "HSE06-D3(BJ) single point of a molecule in the DFT code, with a search for lower electronic states (4 atoms): 21 s on 8 vCPUs (AMD EPYC).", "ωB97M-V single point of a molecule in the DFT code, with a search for lower electronic states (4 atoms): 61 s on 8 vCPUs (AMD EPYC).", "rev-vdW-DF2 single point, with a search for lower electronic states, 4 runs (160 to 164 atoms): 63 to 107 s each on 16 vCPUs (AMD EPYC, Intel Xeon, Intel Xeon 6975P-C).", "RPBE single point, with a search for lower electronic states, 4 runs (160 to 164 atoms): 43 to 136 s each on 16 vCPUs (AMD EPYC, AMD EPYC 9755, Intel Xeon).", "HSE06-D3(BJ) single point, with a search for lower electronic states, 4 runs (160 to 164 atoms): 20 to 29 s each on one H100.", "ωB97M-V single point, with a search for lower electronic states, 4 runs (160 to 164 atoms): 38 to 52 s each on one H100.", "r²SCAN+rVV10 force constants by finite differences in the DFT code, 6 runs (160 to 164 atoms): 589 to 3,513 s each on 16 vCPUs (AMD EPYC, Intel Xeon 6975P-C, Intel Xeon Platinum 8375C).", "r²SCAN+rVV10 force constants by finite differences in the DFT code (4 atoms): 80 s on 8 vCPUs (AMD EPYC).", "r²SCAN+rVV10 search for saddles and their ends in the DFT code, with the learned potential PET-MAD choosing the steps, 2 runs (164 atoms): 2,096 to 21,474 s each on 16 vCPUs (AMD EPYC, Intel Xeon).", "rev-vdW-DF2 single points on 3 structures in the DFT code, with a search for lower electronic states (164 atoms): 523 s on 16 vCPUs (AMD EPYC 9755).", "RPBE single points on 3 structures in the DFT code, with a search for lower electronic states (164 atoms): 408 s on 16 vCPUs (Intel Xeon 6975P-C).", "HSE06-D3(BJ) single points on 3 structures in the DFT code, with a search for lower electronic states (164 atoms): 59 s on one H100.", "ωB97M-V single points on 3 structures in the DFT code, with a search for lower electronic states (164 atoms): 142 s on one H100.", "single points of a molecule or a capped cluster in HSE06-D3(BJ), ωB97M-V, r²SCAN+rVV10, in a triple-zeta basis, in the DFT code, 4 runs (4 to 33 atoms): 7 to 32 s each on 8 vCPUs (AMD EPYC, AMD EPYC 9755).", "CCSD(T) of a molecule or a capped cluster in a triple-zeta basis, with MP2 in a quadruple-zeta one, in the DFT code (29 atoms): 365 s on 16 vCPUs (Intel Xeon 6975P-C).", "CCSD(T) of a molecule or a capped cluster in a triple-zeta basis, with MP2 in a quadruple-zeta one, in the DFT code (4 atoms): 7 s on 8 vCPUs (AMD EPYC).", "CCSD(T) of a molecule or a capped cluster in a triple-zeta basis, with MP2 in a quadruple-zeta one, in the DFT code, 2 runs (33 atoms): 137 to 270 s each on 32 vCPUs (AMD EPYC).", "search for open lines to the bond with the learned potential PET-MAD and D3(BJ) (164 atoms): 1,097 s on 16 vCPUs (AMD EPYC).", "search for an intact product with the learned potential PET-MAD and D3(BJ) (164 atoms): 1,539 s on 16 vCPUs (AMD EPYC)."]}